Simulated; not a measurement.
{"formula": "TiNi4Rh", "space_group": "P6/mmm", "property": "magnetic ordering temperature, exchange couplings and magnons", "method": {"name": "r²SCAN linear response, with a classical Monte Carlo", "program": "The DFT code and UppASD 6.0.2"}, "notes": ["The spins are turned slightly, with all the electrons free to relax, and the energy is mapped on E = −Σ J e·e over pairs of unit vectors, so a positive J favours parallel spins.", "The Curie–Weiss temperature is much rougher than an ordering temperature, and can have the wrong sign where couplings compete.", "A coupling's neighbours are the number of such pairs that an atom of its first site has, on average."], "caution": "Some of these results are doubtful; see the notes after them.", "values": {"curie_temperature_K": 156, "mean_field_temperature_K": 231, "curie_weiss_temperature_K": 231, "model_keeps_the_order": true, "magnon_bandwidth_meV": 658, "mean_spins_with_what_they_induce_μB": {"Ni": 0.37}, "chief_couplings": [{"pair": "Ni–Ni", "distance_Å": 2.34, "neighbours": 3, "J_meV": 14.7}, {"pair": "Ni–Ni", "distance_Å": 2.45, "neighbours": 1, "J_meV": 4.9}, {"pair": "Ni–Ni", "distance_Å": 2.53, "neighbours": 1, "J_meV": 1.8}, {"pair": "Ni–Ni", "distance_Å": 3.39, "neighbours": 3, "J_meV": -0.49}, {"pair": "Ni–Ni", "distance_Å": 3.45, "neighbours": 3, "J_meV": -0.48}, {"pair": "Ni–Ni", "distance_Å": 4.05, "neighbours": 6, "J_meV": 0.47}, {"pair": "Ni–Ni", "distance_Å": 4.67, "neighbours": 3, "J_meV": 1.7}, {"pair": "Ni–Ni", "distance_Å": 4.73, "neighbours": 6, "J_meV": 0.8}, {"pair": "Ni–Ni", "distance_Å": 4.98, "neighbours": 2, "J_meV": 2.0}, {"pair": "Ni–Ni", "distance_Å": 5.28, "neighbours": 3, "J_meV": -2.4}]}, "structure": {"cell": {"a": 4.047, "c": 4.985}, "sites": [["Ti", "1a", 0, 0, 0], ["Ni", "4h", "1/3", "2/3", 0.2541], ["Rh", "1b", 0, 0, 0.5]], "relaxed_in": "r²SCAN", "starting_structure": "a calculated one from the Alexandria database"}, "ground_state": {"method": "r²SCAN", "program": "dft", "energy_above_hull_meV_per_atom": 84, "magnetic_order": "ferromagnetic"}, "notes_on_the_results": {"notes": ["In this calculation it is a metal. The moments on Ti (0.28 μB) and Rh (0.11 μB) count as induced, and not as spins. Induced moments are by Hirshfeld's partitioning.", "All of one atom's couplings add up to: Ni +59.7 meV. The model fades them out between 12 and 24 Å, and each sum is of the faded ones, though the chief couplings are given whole.", "In the model this order is stable against every small turn, so no spiral, canting or other order lies lower.", "Moments this small change their size as they turn, which the model leaves out, so the temperatures may be wrong by a factor of two or more. Couplings that oppose this order cancel 32% of those that favour it. The Monte Carlo's figure is sensitive to errors in that share.", "The magnons are from linear spin-wave theory without anisotropy, and the stiffness D of ħω = Dq² is 252 meV Å², the geometric mean of three principal values that run from 73 to 470. That is an exchange stiffness A of 2.1 pJ/m. But the long waves depend too much on distant couplings for that to be given as a value. The higher magnons would be broadened by the electrons' spin flips. The model holds these small moments at a fixed size, so its magnons may be far off.", "The response is on a k-mesh of 1,440 points, with a smearing of 0.1 eV.", "A metal's distant couplings converge slowly. In our test on 142 metals of up to 16 atoms, by the force theorem, a k-mesh 1.5 times as fine, with the couplings faded out by 36 Å, changed the mean-field temperature by a median 1%. It changed those stiffnesses and magnon speeds that we would give as values by a median 3%, and one in ten by over 14%, and it reversed the order's stability against small turns in 9 of the metals.", "The remaining notes are on the crystal's structure and ground state.", "DFT often gives a metal weak moments that the real one lacks, so this one's may not be real."]}, "run_times": {"this_property": ["r²SCAN single point (6 atoms, 294 k-points, spin-polarised, light settings): 9 s on 4 vCPUs (Intel Xeon).", "r²SCAN single point with exchange couplings (6 atoms, 1,440 k-points, spin-polarised): 6.1 min on 8 vCPUs (Intel Xeon).", "UppASD, classical Heisenberg Monte Carlo temperature scan with the model's ground state and spin waves (4 spins and 6,618 couplings per cell, supercells of some thousands of spins): 8.6 min on 4 vCPUs (AMD EPYC).", "Together these used 84 vCPU-minutes."]}}